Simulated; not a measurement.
{"formula": "Rb3KS2", "space_group": "P-4m2", "property": "lattice thermal conductivity", "of": {"temperature_K": 600}, "method": {"name": "the phonons' Boltzmann equation with three-phonon, four-phonon and isotope scattering, and wave-like tunnelling between branches, on forces from r²SCAN+rVV10", "program": "The DFT code, phono3py 4.13 and FourPhonon 1.3, with our own scripts for the force constants", "known_error": "In our tests near 300 K, some in PBEsol, crystals that were too anharmonic for this method or had imaginary modes came out at 0.3 to 4 times the measured value."}, "notes": ["Rb and K are ordered here on sites with like surroundings, over which a real sample may mix them at random. The conductivity is the ordered model's. Scattering by disorder is left out, so the disordered alloy's may be several times lower, above all where it mixes unlike masses.", "An element's sites are numbered in the order in which the structure lists them.", "Wavevectors q are in the reciprocal axes of the conventional cell.", "The remaining notes are on the crystal's structure and ground state.", "The gap in r²SCAN+rVV10 is typically 20 to 30% too narrow, by our tests."], "caution": "Some of these results are doubtful; see the notes after them.", "values": {"conductivity_W_per_m_K": null}, "structure": {"cell": {"a": 5.394, "c": 7.625}, "sites": [["Rb", "1a", 0, 0, 0], ["Rb", "1b", 0.5, 0.5, 0], ["Rb", "1c", 0.5, 0.5, 0.5], ["K", "1d", 0, 0, 0.5], ["S", "2g", 0, 0.5, 0.256]], "relaxed_in": "r²SCAN+rVV10", "starting_structure": "a calculated one from the Open Quantum Materials Database"}, "ground_state": {"method": "r²SCAN+rVV10", "program": "dft", "energy_above_hull_meV_per_atom": 17, "magnetic_order": "none"}, "notes_on_the_results": {"notes": ["The conductivity isn't settled, since in displacements as large as thermal motion's at 600 K the cubic forces are 39.4% of the harmonic ones, and we trust force constants of the lattice at rest only up to 30%. The fitted force constants give no imaginary phonon.", "Its phonons' widths are on average 10.0% of their frequencies, where we trust this perturbation theory only up to 8%. The solution itself came to 0.97 W/(m K), as a mean over directions. That and the figures below may be far off, and count as no values. In our tests, crystals that were too anharmonic mostly came out at 0.4 to 0.9 times their measured conductivities, but CuI at 4 times. The force constants were fitted to the forces in 156 randomly displaced supercells, with Born charges found by perturbation theory with r²SCAN.", "By direction, the solution came to 1.00 W/(m K) in the plane of a and b, and 0.91 along c.", "The heat capacity is 1.11 MJ/(m³ K). In displacements as large as classical thermal motion's, the cubic forces are 39% of the harmonic ones. The strongest bonds set that figure, which says little of a loosely held atom. Over all the modes, most of which carry little heat, the phonons' widths are on average 10.0% of their frequencies. Four-phonon collisions make 21% of the scattering of those that carry the heat.", "Half of the heat is carried by phonons below 31 cm⁻¹, and nine tenths below 66, in a spectrum that reaches 219 and whose widest gap runs from 122 to 144. Half is carried by free paths of over 14 nm, in modes that hold 1.4% of the heat capacity. Half is carried by phonons that are faster than 1.7 km/s, and half by those that live longer than 7.1 ps. These medians follow whichever modes still carry the heat, so more scattering can raise them.", "By frequency, in steps of 10 cm⁻¹ from zero, the shares of the heat are 7, 22, 18, 17, 14, 9, 5 and 3%, with 4% above 80. By branch, counted from the lowest at each wavevector, the first 6 carry 21, 40, 23, 3, 5 and 2%, and the other 12 together 6%.", "These are the 8 modes with the largest shares of the heat on this mesh of 2,025 wavevectors, each with its number of equivalent wavevectors, its frequency, speed and lifetime, and their joint share: branch 2 at q = (1/15, 0, 0), ×4, 8 cm⁻¹, 1.9 km/s, 170 ps, 4.2%; branch 3 at q = (1/15, 0, 0), ×4, 14 cm⁻¹, 3.3 km/s, 44 ps, 3.5%; branch 2 at q = (1/15, 0, 1/9), ×8, 12 cm⁻¹, 1.8 km/s, 66 ps, 3.1%; branch 2 at q = (1/15, 1/15, 1/9), ×8, 14 cm⁻¹, 1.8 km/s, 59 ps, 2.5%; branch 3 at q = (1/15, 0, 1/9), ×8, 21 cm⁻¹, 3.2 km/s, 14 ps, 2.2%; branch 3 at q = (0, 0, 1/9), ×2, 17 cm⁻¹, 3.4 km/s, 38 ps, 2.1%; branch 3 at q = (1/15, 1/15, 0), ×4, 20 cm⁻¹, 3.4 km/s, 21 ps, 1.6%; branch 3 at q = (1/15, 1/15, 1/9), ×8, 25 cm⁻¹, 3.2 km/s, 12 ps, 1.5%. The modes nearest Γ also stand for the longer waves that the mesh misses, so their shares, and those of the lowest frequencies, depend on the mesh. The four-phonon rates are sampled at random, so the lifetime and share of a mode that is scattered mostly that way can be far off.", "It would be 24% higher without four-phonon scattering, the same with one isotope of each element, and 2% lower by relaxation times, which treat every collision as resisting the flow. Tunnelling between modes gives 14% of it, or 0.13 W/(m K), which is left out of the shares of the heat above. Our own correction for the longest sound waves, which phono3py's mesh samples poorly, gives 8% of the conductivity. In grains of 100 nm, whose walls scatter every phonon, it is 0.78 W/(m K), or 80% as much. That includes 0.13 W/(m K) of tunnelling, which was calculated again with the walls' scattering added to the modes' widths. Of the heat in those grains, tunnelling aside, half is carried below 37 cm⁻¹ and nine tenths below 70, and the lowest three branches carry 80%. With tunnelling, the conductivity within such a grain is 0.80 W/(m K) along a, 0.80 along b and 0.74 along c. Tunnelling isn't calculated again for the mean values without four-phonon scattering and with one isotope of each element, but is held at 0.13 W/(m K).", "By the fitted force constants, the lowest optical mode at Γ is 57 cm⁻¹, moving the atoms mostly along c, with 87% of its kinetic energy on Rb (43% on Rb1 and 27% on Rb2) and 13% on K; and the lowest mode of the waves that double the cell, at Z, is 32 cm⁻¹, moving the atoms mostly perpendicular to c, with 83% of its kinetic energy on Rb (37% on Rb2 and 31% on Rb3) and 13% on S. Under 40 cm⁻¹ the fit can be off by tens of cm⁻¹, and can hide a weak instability. A mode can be low because its atoms are heavy, so these shares needn't show which atom is held most loosely.", "At 600 K its phonons are strongly damped. Heat then also shifts their frequencies, which is left out, and can change the value by a third or more.", "A separate calculation of its harmonic spectrum, by frozen waves, found no imaginary mode at its own wavevectors."]}, "run_times": {"this_property": ["Drawing of randomly displaced supercells: 1 s on 4 vCPUs (AMD EPYC).", "r²SCAN+rVV10 single point, 92 runs: from 4 s (18 atoms, 3×3×3 k-mesh) to 25 s (30 atoms, 12 k-points) on 16 vCPUs, summing to 16 min.", "r²SCAN+rVV10 single point, 68 runs: from 19 s (18 atoms, 9 k-points) to 29 s (24 atoms, 2×2×2 k-mesh) on 4 vCPUs (Intel Xeon), summing to 26 min.", "r²SCAN DFPT permittivity and Born charges with their ground state (6 atoms, 64 k-points, further k-points of its own for the field's response): 26 s on 4 vCPUs (Intel Xeon).", "phono3py and FourPhonon, phonon Boltzmann transport with three-phonon scattering and randomly sampled four-phonon processes, after a fit of force constants to given forces (6 atoms, 2,025 three-phonon q-points): 3.6 min on 16 vCPUs (AMD EPYC).", "Together these used 7.0 vCPU-hours."]}}